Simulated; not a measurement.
{"title": "Mg dissolved in RuTi", "series": ["Guests in RuTi, on the Ru site", "Guests in RuTi, on the Ti site", "Mg in intermetallic compounds, on a host atom's site"], "method": "Plane-wave PAW DFT in our DFT code, in a neutral periodic cell of the ideal crystal, of fixed size, at 0 K, with no zero-point energy or spin–orbit coupling. The learned potential PET-OMat-S 1.0 proposed starting structures, and gives none of the values. r²SCAN relaxed them with quicker settings: a 2×2×2 k-mesh, a smearing of 0.2 eV, coarser grids, larger cores for a host's late metals, and plane waves that fade out around 390 eV. r²SCAN's energies are single points at those structures, on a 5×5×5 mesh (interpolated from a coarser one) with that cutoff at 450 eV and a search for lower electronic and magnetic states, and are extrapolated from a smearing of 0.1 eV to none. PBEsol, RPBE and optB86b-vdW gave single points on the coarse mesh, with spin only where r²SCAN has moments and with those structures stretched to each one's own lattice, and take r²SCAN's correction for the mesh.", "definitions": "A solution energy is that of putting one guest atom in the crystal, and is positive where that costs energy. The guest comes from hexagonal close-packed Mg. A removed host atom goes to a reservoir at either of two limits. Each is where the host meets that pure element (hexagonal close-packed Ru; hexagonal close-packed Ti) or, if that comes first, where the other element's vacancies cost nothing. Each method has its own limits, which are named as in r²SCAN. These are outer bounds, which ignore antisites, the host's other compounds and any that the guest would form. A relaxation volume is by how much the defect would swell a free crystal, from the cell's pressure. The strain energy is roughly what that swelling would take off the solution energy, and hasn't been taken off. A route's highest saddle includes the making of any vacancy, and so is its activation energy in equilibrium, along its easiest direction. Routes and sites that aren't listed aren't compared, and may be lower.", "known_errors": "These solution energies haven't been checked against measurements. In compounds, activation energies were on average 51% off the measured ones, and 9 of 10 were too high. That misses our mark for the values. In tests, a final mesh 1.6 times as dense moved 9 solution energies by 0.03 eV on average (0.9% of their size, and 0.06 eV at most). Cells of twice the size moved 15 solution energies by 0.05 eV on average (1.4% of their size, and 0.19 eV at most). VASP in our DFT code's place moved 9 solution energies by 0.01 eV on average (0.3% of their size, and 0.03 eV at most).", "doubts": ["Some of these results are doubtful; see the notes after them."], "host": {"name": "RuTi", "structure": "CsCl type", "space_group": "Pm-3m (221)", "r²SCAN lattice constants, Å": [3.066, 3.066, 3.066], "r²SCAN bulk modulus, GPa": 229, "supercell": "108 sites, at least 13.01 Å from their images", "formation energy, eV per atom": {"r²SCAN": -0.85, "PBEsol": -0.75, "RPBE": -0.74, "optB86b-vdW": -0.76}, "r²SCAN mean Bader charges, e": {"Ru": -1.45, "Ti": 1.45}, "r²SCAN chemical potentials, in eV from the pure elements'": {"Ru-rich": {"Ru": 0.0, "Ti": -1.7}, "Ti-rich": {"Ru": -1.7, "Ti": 0.0}}}, "sites": {"on the Ru site": {"solution energy, eV": {"against pure Ru": {"r²SCAN": 2.36, "PBEsol": 2.2, "RPBE": 2.12, "optB86b-vdW": 2.2}, "Ru-rich": {"r²SCAN": 2.36, "PBEsol": 2.2, "RPBE": 2.12, "optB86b-vdW": 2.2}, "Ti-rich": {"r²SCAN": 0.66, "PBEsol": 0.69, "RPBE": 0.64, "optB86b-vdW": 0.67}}, "agreement": "r²SCAN, PBEsol, RPBE and optB86b-vdW put its value against pure Ru from 2.12 to 2.36 eV, a spread of 10% of r²SCAN's value.", "in r²SCAN": {"guest's nearest atoms' distances, Å": {"Ti": [2.71, 2.71, 2.71, 2.71, 2.71, 2.71, 2.71, 2.71], "Ru": [3.05, 3.05, 3.05, 3.05, 3.05, 3.05]}, "guest's Bader charge, e": 1.5, "guest's Bader volume, Å³": 5.2, "guest's moment, μB": 0.0, "relaxation volume, Å³": 4.6, "those distances in the perfect crystal, Å": {"Ti": [2.66, 2.66, 2.66, 2.66, 2.66, 2.66, 2.66, 2.66], "Ru": [3.07, 3.07, 3.07, 3.07, 3.07, 3.07]}, "guest's distance from the site, Å": 0.0, "largest move of a host atom, Å": 0.05, "strain energy of the fixed cell, eV": 0.01, "atoms around the guest (x y z from it, Å)": "Ti -1.56 -1.56 1.56; Ti 1.56 -1.56 1.56; Ti -1.56 1.57 1.56; Ti -1.56 -1.56 -1.56; Ti 1.56 -1.56 -1.56; Ti 1.56 1.57 1.56; Ti -1.56 1.57 -1.56; Ti 1.56 1.57 -1.56; Ru 0.00 0.00 3.05; Ru 0.00 0.00 -3.05; Ru 0.00 -3.05 0.00; Ru -3.05 0.00 0.00; Ru 3.05 0.00 0.00; Ru 0.00 3.05 0.00"}}, "on the Ti site": {"solution energy, eV": {"against pure Ti": {"r²SCAN": 1.06, "PBEsol": 1.01, "RPBE": 0.93, "optB86b-vdW": 0.89}, "Ru-rich": {"r²SCAN": -0.64, "PBEsol": -0.5, "RPBE": -0.55, "optB86b-vdW": -0.64}, "Ti-rich": {"r²SCAN": 1.06, "PBEsol": 1.01, "RPBE": 0.93, "optB86b-vdW": 0.89}}, "agreement": "r²SCAN, PBEsol, RPBE and optB86b-vdW put its value against pure Ti from 0.89 to 1.06 eV, a spread of 16% of r²SCAN's value.", "in r²SCAN": {"guest's nearest atoms' distances, Å": {"Ru": [2.7, 2.7, 2.7, 2.7, 2.7, 2.7, 2.7, 2.7], "Ti": [3.03, 3.03, 3.03, 3.03, 3.03, 3.03]}, "guest's Bader charge, e": 1.58, "guest's Bader volume, Å³": 4.8, "guest's moment, μB": 0.0, "relaxation volume, Å³": 0.3, "those distances in the perfect crystal, Å": {"Ru": [2.66, 2.66, 2.66, 2.66, 2.66, 2.66, 2.66, 2.66], "Ti": [3.07, 3.07, 3.07, 3.07, 3.07, 3.07]}, "guest's distance from the site, Å": 0.0, "largest move of a host atom, Å": 0.05, "strain energy of the fixed cell, eV": 0.0, "atoms around the guest (x y z from it, Å)": "Ru 1.56 -1.56 1.56; Ru 1.56 1.56 -1.56; Ru -1.56 1.56 1.56; Ru 1.56 -1.56 -1.56; Ru 1.56 1.56 1.56; Ru -1.56 -1.56 -1.56; Ru -1.56 -1.56 1.56; Ru -1.56 1.56 -1.56; Ti 3.03 0.00 0.00; Ti 0.00 -3.03 0.00; Ti -3.03 0.00 0.00; Ti 0.00 3.03 0.00; Ti 0.00 0.00 3.03; Ti 0.00 0.00 -3.03"}}}, "compared": {"Ru-rich": {"lowest of these sites": {"r²SCAN": "Ti site", "PBEsol": "Ti site", "RPBE": "Ti site", "optB86b-vdW": "Ti site"}, "each route's highest saddle over the guest on its lowest site, eV": {"by Ru vacancies": {"r²SCAN": 10.12, "PBEsol": 9.5, "RPBE": 9.04, "optB86b-vdW": 9.5}, "by Ti vacancies": {"r²SCAN": 5.04, "PBEsol": 5.15, "RPBE": 4.6, "optB86b-vdW": 4.83}}, "lowest of these routes": {"r²SCAN": "by Ti vacancies", "PBEsol": "by Ti vacancies", "RPBE": "by Ti vacancies", "optB86b-vdW": "by Ti vacancies"}}, "Ti-rich": {"lowest of these sites": {"r²SCAN": "Ru site", "PBEsol": "Ru site", "RPBE": "Ru site", "optB86b-vdW": "Ru site"}, "each route's highest saddle over the guest on its lowest site, eV": {"by Ru vacancies": {"r²SCAN": 5.43, "PBEsol": 5.3, "RPBE": 4.89, "optB86b-vdW": 5.13}, "by Ti vacancies": {"r²SCAN": 7.14, "PBEsol": 6.99, "RPBE": 6.37, "optB86b-vdW": 6.58}}, "lowest of these routes": {"r²SCAN": "by Ru vacancies", "PBEsol": "by Ru vacancies", "RPBE": "by Ru vacancies", "optB86b-vdW": "by Ru vacancies"}}}, "notes_on_the_results": {"doubts": ["In r²SCAN the guest and a vacancy on the Ti sites still repel by 0.27 eV when 5.31 Å apart. If that comes from the cell's size, that site's solution, binding and activation energies are off by up to as much.", "The route by Ru vacancies has doubts, which its own record lists.", "The route by Ti vacancies has doubts, which its own record lists."]}, "run_times": ["r²SCAN relaxation of the perfect supercell, in our DFT code (108 atoms): 68 s on 16 vCPUs (AMD EPYC).", "r²SCAN single points at the full cutoff, on the fine mesh with a search for lower electronic states, and on the coarse mesh, in our DFT code (108 atoms): 961 s on 16 vCPUs (AMD EPYC).", "single points in PBEsol, RPBE, optB86b-vdW, in our DFT code (108 atoms): 217 s on 8 vCPUs (AMD EPYC).", "relaxations of a reference crystal or molecule in each functional, in our DFT code, 8 runs (2 atoms): 6 to 15 s each on 8 vCPUs (AMD EPYC).", "a search for single sites' forms with the learned potential PET-OMat-S 1.0, which only proposes structures, 2 runs (108 atoms): 45 to 46 s each on 4 vCPUs (AMD EPYC).", "r²SCAN relaxations of one site, in our DFT code, 2 runs (108 atoms): 90 to 137 s each on 8 vCPUs (AMD EPYC 9755).", "r²SCAN single points at the full cutoff, on the fine mesh with a search for lower electronic states, and on the coarse mesh, in our DFT code, 2 runs (108 atoms): 40 to 42 s each on one H100.", "single points in PBEsol, RPBE, optB86b-vdW, in our DFT code, 2 runs (108 atoms): 11 to 14 s each on one H100."]}